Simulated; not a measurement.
{"formula": "PrBS3", "space_group": "Pna2_1", "property": "elastic stiffness", "method": {"name": "r²SCAN, from the stresses under strains of about 1% with the atoms relaxed, at 0 K", "program": "our DFT code", "known_error": "In our tests of r²SCAN on semiconductors and insulators without moments, the bulk modulus was typically 6% from the measured one (167 crystals), and the shear modulus 4%, mostly too high (57)."}, "notes": ["The constants are the independent ones, in Voigt's notation, with x along a and y in the plane of a and b.", "The first three moduli are a polycrystal's, as Hill's means of Reuss's and Voigt's bounds, and they give the sound speeds and the Debye temperature. The hydrostatic bulk modulus is a single crystal's, in the limit of zero pressure. The minimum conductivity is Cahill's estimate of what vibrations alone would carry in the same solid fully disordered, at high temperature, and isn't the crystal's.", "An elastically stable crystal can still have unstable vibrations.", "With 4f held in the core, any softening from those electrons' order or their response to a strain is left out. In our tests on 19 such crystals of trivalent lanthanides, eight of them elements, the bulk modulus was typically 4% from the measured one.", "The remaining notes are on the crystal's structure and ground state.", "Pr is calculated as trivalent, with its 4f electrons held in the core, so their moment and levels are left out. Its PAW file is pslibrary's, regenerated with an added f projector that was set by agreement with VASP.", "The gap in r²SCAN is usually too narrow, but the 4f levels that are left out, above all Pr's and Tb's, can really lie inside a wide gap, and make the real one narrower still."], "values": {"bulk_modulus_GPa": 59.2, "shear_modulus_GPa": 25.5, "young_modulus_GPa": 66.9, "poisson_ratio": 0.31, "elastically_stable": true, "elastic_constants_GPa": {"C11": 67.2, "C12": 52.9, "C13": 47.8, "C22": 90.3, "C23": 40.2, "C33": 97.2, "C44": 40.1, "C55": 35.3, "C66": 28.0}, "density_g_per_cm3": 3.95, "hydrostatic_bulk_modulus_GPa": 58.7, "bulk_modulus_bounds_GPa": [58.7, 59.6], "shear_modulus_bounds_GPa": [22.7, 28.3], "universal_anisotropy_index": 1.2, "bulk_over_shear_modulus": 2.32, "young_moduli_along_x_y_z_GPa": [28.8, 48.6, 63.1], "linear_compressibilities_along_x_y_z_per_TPa": [8.49, 4.14, 4.4], "longitudinal_sound_speed_km_per_s": 4.85, "transverse_sound_speed_km_per_s": 2.54, "mean_sound_speed_km_per_s": 2.84, "debye_temperature_K": 307, "minimum_lattice_thermal_conductivity_W_per_m_K": 0.73}, "structure": {"cell": {"a": 7.676, "b": 6.034, "c": 8.99}, "sites": [["Pr", "4a", 0.1144, 0.0713, 0], ["B", "4a", 0.146, 0.5963, 0.1715], ["S", "4a", -0.0017, 0.4039, 0.5133], ["S", "4a", 0.1725, 0.8348, 0.2937], ["S", "4a", 0.2041, 0.8665, 0.7022]], "relaxed_in": "r²SCAN", "starting_structure": "a measured one from the Crystallography Open Database"}, "ground_state": {"method": "r²SCAN", "program": "our DFT code", "energy_above_hull_meV_per_atom": 0, "magnetic_order_without_4f_moments": "none"}, "run_times": {"this_property": ["Our DFT code, r²SCAN relaxation in a fixed cell for the elastic constants, 7 runs (20 atoms, 54 k-points): from 14 s (3 steps) to 33 s (6 steps) on 16 vCPUs (AMD EPYC), summing to 3.1 min."]}}